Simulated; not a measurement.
{"formula": "LiRhP", "space_group": "P4/nmm", "property": "optical response and colour of a metal", "method": {"name": "r²SCAN", "program": "dft", "known_error": "In our tests on 21 metals, its reflectance near 633 nm missed the measured one by 4 percentage points in the median, but by 19 to 28 in copper, TiN and AuAl₂, and in an earlier test by 38 in VN."}, "notes": ["The spectrum is that of independent particles, without local fields or spin–orbit coupling. The free electrons' damping isn't calculated, but taken as 0.1 eV. The transitions between bands are smeared by 0.1 eV, and their lifetimes, which would smooth peaks and dips, are left out.", "A reflectance is a flat surface's at normal incidence, and the colour is that of its mirror reflection in daylight. They and ε are means over polarisations. The film is free-standing and has that mean ε, and the sunlight is AM1.5G. The sphere is far smaller than the wavelength, and a value for a range is a mean over photon energy. The dip is the lowest clear local minimum from 390 to 750 nm, and its place is only rough.", "The lowest plasmon is taken as the first energy at which ε₁ rises through zero with an ε₂ under 2, or under 5 if that zero is sharp. The strongest peak of energy loss can lie far higher. Over 8 eV ε₁ often grazes zero, so the plasmon can be many eV wide, and another zero could have counted. Its energy hasn't been tested against measurement."], "caution": "The crystal's structure or ground state is in some doubt; see the notes after the results.", "values": {"unscreened_plasma_energy_of_free_electrons_eV": 4.06, "least_unscreened_plasma_energy_over_polarisations_eV": 2.13, "polarisation_of_plasmon_and_onset": "across c", "lowest_plasmon_eV": 18.94, "interband_onset_eV": null, "reflectance_percent": {"450 nm": 46, "550 nm": 36, "633 nm": 30, "650 nm": 29}, "permittivity_at_633_nm": {"ε1": 7.1, "ε2": 6.9}, "dip_in_reflectance": {"wavelength_nm": 720, "reflectance_percent": 26}, "interband_ε2": {"0.5 eV": 21, "0.75 eV": 22, "1 eV": 14, "1.25 eV": 8.5, "1.5 eV": 5.5, "2 eV": 7.0, "3 eV": 9.9, "5 eV": 6.8}, "colour_CIELAB": {"L*": 67, "a*": -4, "b*": -11, "C*": 12}, "sunlight_absorbed_by_an_opaque_piece_percent": 56, "daylight_through_a_10_nm_film_percent": 40, "width_of_hyperbolic_range_eV": 0.0, "absorption_of_a_small_sphere_in_water_um2_per_um3": {"400 to 700 nm": 14, "700 to 1350 nm": 12}, "mean_interband_ε2_from_800_to_2500_nm": 14}, "structure": {"origin_choice": 2, "cell": {"a": 3.907, "c": 5.884}, "sites": [["Li", "2c", 0.25, 0.25, 0.3454], ["Rh", "2a", 0.75, 0.25, 0], ["P", "2c", 0.25, 0.25, 0.7762]], "relaxed_in": "r²SCAN", "starting_structure": "a calculated one, made by putting other elements into a structure from the Materials Project or the Crystallography Open Database and relaxing it with the learned potential PET-OMat"}, "ground_state": {"method": "r²SCAN", "program": "dft", "energy_above_hull_meV_per_atom": 82, "magnetic_order": "none"}, "notes_on_the_results": {"notes": ["The free electrons' plasma energy is 4.06 eV (4.7 across c and 2.1 along c). The plasmon is given for light polarised across c, where the crystal conducts best. That polarisation's ε₁ first rises through zero at 1.56 eV, but with an ε₂ of 6.6 that is too damped to count as a plasmon. The lowest zero that is sharp, or has little loss, is the plasmon at 18.94 eV. By axis, the lowest plasmons are: none under 8 eV (a zero at 1.56 eV is too damped) across c and 7.56 eV (a zero at 0.57 eV is too damped) along c.", "Up to 8 eV, the mean ε₂ of the transitions between bands has a local peak of 17 at 2.6 eV. For light polarised across c, the ε₂ of the transitions between bands is already over 1 at 0.3 eV, the lowest energy that is looked at, so no onset is given. A clear window, in which it stays under 1 just above the plasmon, is looked for only where the plasmon lies under 5 eV.", "At 633 nm, depending on the polarisation, it reflects 33% across c and 25% along c, a contrast of 7 points by the unrounded values.", "Between 0.5 and 5 eV, a small sphere of it in water absorbs with its most prominent peak at 1.45 eV, where its cross-section for each volume is 19 μm² per μm³ and ε is −2.7 + 7.3i for the polarisation that absorbs most. By 5 eV that cross-section has risen further, to 59. The sphere's plasmon needs ε₁ near −3.5 and a small ε₂.", "From 4.05 eV to 5.96 eV, ε₁ is negative for one polarisation and positive for another, and that is the widest of several such stretches. But to count as hyperbolic it has to be larger in size than ε₂ in both, and no such range is 0.05 eV wide. Within that stretch it comes nearest at 5.44 eV, where ε is −2.4 + 3.6i across c and 5.4 + 8.4i along c.", "The remaining notes are on the crystal's structure and ground state.", "The crystal lies 82 meV per atom above another structure of this formula, one built by analogy with a form of ScCoP, in space group Pnma."]}, "run_times": {"this_property": ["r²SCAN single point with independent-particle optics (6 atoms, 640 k-points, 320-point k-mesh for the optics, 66 bands, k·p interpolation between the k-points): 39 s on 4 vCPUs (Intel Xeon)."]}}